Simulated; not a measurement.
{"formula": "Fe2PtAu", "space_group": "Pmmm", "property": "Bader charges", "method": {"name": "r²SCAN, with Bader's analysis of the density", "program": "our DFT code", "known_error": "In our tests on over 100 crystals, our DFT code's and VASP's mean charges of an element differed by 0.01 e in the median, and by about 0.3 e at most, in perchlorates, where our DFT code's match a calculation with all the electrons."}, "notes": ["A Bader charge is not an oxidation state: in a salt it's usually smaller, and in an alloy it also counts how the atoms share the space.", "Our own script averages the atoms' charges, and gives any maximum of the density on a bond between two like atoms of a non-metal or metalloid to those atoms.", "Electrons between the atoms, as in an electride, count as an atom's unless the density has a maximum there.", "The values leave out spin–orbit coupling.", "The remaining notes are on the crystal's structure and ground state.", "r²SCAN puts the magnetic metals Cr, Fe and Co too low in energy beside many of their compounds, so one that has been made can seem unstable, most of all where that element is among its competing phases.", "r²SCAN can give a metal moments that are too large, or that the real one lacks, and can choose the wrong order."], "structure": {"cell": {"a": 2.75, "b": 3.856, "c": 5.456}, "sites": [["Fe", "2q", 0, 0, 0.2319], ["Pt", "1f", 0.5, 0.5, 0], ["Au", "1h", 0.5, 0.5, 0.5]], "relaxed_in": "r²SCAN", "starting_structure": "a calculated one from the Alexandria database"}, "values": {"mean_charges_e": {"Fe": 0.7, "Pt": -0.79, "Au": -0.62}, "mean_basin_volumes_Å3": {"Fe": 10.7, "Pt": 17.9, "Au": 18.6}}, "ground_state": {"method": "r²SCAN", "program": "our DFT code", "energy_above_hull_meV_per_atom": 64, "magnetic_order": "ferromagnetic"}, "run_times": {"this_property": ["Our DFT code, r²SCAN single point with Bader charges (4 atoms, 3,564 k-points, spin-polarised): 38 s on 16 vCPUs (AMD EPYC)."]}}